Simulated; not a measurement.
{"material": "amorphous Co₇₀B₃₀", "nominal_atomic_percent": {"B": 30.0, "Co": 70.0}, "how_its_cells_were_made": "The learned potential PET-OMat-S 1.0 cooled 4 melts of about 100 atoms (starting temperature 2300 to 2600 K) at 62 to 72 K/ps, with its pressure corrected to DFT's, to 45% of their starting temperature, and then to 300 K in a few ps. VASP, in r²SCAN at one k-point, with collinear spin from a ferromagnetic start, then relaxed each glass's atoms and volume at 0 K. So fast a quench leaves more disorder than a real glass has, and the composition may really crystallise or unmix.", "cell": "Number 3 of 4. One cell's values scatter about the glass's.", "atoms_in_the_cell": {"B": 30, "Co": 70}, "structure": {"method": "A learned potential's quench, relaxed in r²SCAN by VASP.", "cubic_cell_side_angstrom": 9.718, "positions_angstrom": {"B": [[3.13, 8.19, 1.99], [9.42, 7.68, 4.89], [4.99, 5.06, 6.41], [0.03, 1.84, 9.31], [6.17, 4.06, 3.24], [6.47, 3.91, 8.94], [6.32, 1.38, 1.39], [3.47, 9.28, 8.8], [7.65, 0.75, 7.12], [8.25, 0.89, 8.83], [7.22, 7.81, 2.46], [0.52, 6.4, 1.89], [5.0, 4.26, 1.94], [3.3, 1.71, 2.28], [2.55, 5.51, 3.76], [5.46, 1.32, 4.54], [8.09, 1.85, 0.63], [8.64, 4.63, 4.9], [9.63, 0.93, 3.49], [9.18, 5.04, 8.16], [2.35, 6.4, 9.3], [7.07, 7.56, 6.86], [0.99, 9.46, 7.15], [2.96, 2.7, 8.68], [6.63, 9.19, 6.33], [0.03, 8.82, 1.42], [3.56, 7.83, 6.07], [8.86, 5.27, 1.71], [7.98, 2.34, 6.36], [2.79, 9.21, 4.76]], "Co": [[1.92, 2.08, 6.49], [6.92, 2.77, 4.65], [8.63, 7.26, 1.11], [1.01, 3.43, 8.54], [1.8, 0.95, 8.68], [3.3, 1.5, 4.5], [2.88, 0.28, 0.89], [9.42, 2.59, 4.72], [8.21, 4.02, 3.11], [8.89, 8.85, 3.17], [8.31, 3.14, 8.55], [7.18, 7.91, 4.7], [3.17, 5.82, 5.62], [8.56, 7.04, 8.42], [2.81, 4.08, 7.06], [4.84, 3.6, 7.93], [6.87, 3.96, 6.75], [4.92, 8.49, 7.66], [8.88, 8.72, 6.57], [3.9, 7.61, 0.16], [6.4, 1.74, 9.05], [0.8, 5.61, 5.07], [6.7, 5.29, 4.78], [4.92, 9.23, 5.19], [5.26, 2.27, 2.86], [7.93, 0.62, 4.98], [8.72, 6.35, 3.53], [4.43, 2.56, 0.6], [2.02, 8.04, 8.2], [0.6, 5.5, 0.13], [5.22, 5.27, 0.23], [1.74, 9.49, 2.94], [8.54, 6.19, 6.23], [1.37, 2.23, 3.11], [6.32, 5.97, 7.86], [5.22, 9.6, 0.46], [1.29, 5.82, 7.48], [4.23, 1.28, 8.24], [4.66, 5.52, 3.57], [9.34, 3.4, 1.05], [4.65, 3.51, 5.19], [2.86, 6.05, 1.81], [7.98, 1.72, 2.7], [1.53, 7.79, 5.86], [6.42, 9.65, 3.07], [2.99, 4.54, 9.6], [0.86, 0.32, 5.15], [0.2, 0.97, 1.38], [5.33, 6.93, 5.84], [1.51, 7.8, 0.85], [6.74, 5.79, 2.17], [6.37, 7.38, 0.23], [9.51, 1.38, 7.27], [1.21, 7.31, 3.42], [0.93, 4.62, 2.74], [7.81, 5.24, 9.69], [7.1, 9.0, 8.37], [3.91, 6.18, 7.9], [7.69, 9.55, 0.94], [5.89, 1.47, 6.52], [1.94, 2.58, 0.87], [2.96, 9.71, 6.68], [9.54, 3.88, 6.57], [3.44, 7.52, 3.93], [4.17, 9.68, 2.93], [5.16, 7.58, 2.29], [9.64, 9.11, 9.05], [2.11, 3.72, 4.84], [3.24, 3.71, 2.7], [6.75, 3.4, 1.2]]}}, "density": {"method": "The volume that VASP's r²SCAN gave after the learned potential's quench.", "known_error": "Against 31 measured amorphous metals it was 3% high on average, and its root-mean-square error in a change was 9%.", "g_per_cm3": 8.05}}